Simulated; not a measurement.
{"material": "amorphous Ta₇₈Zr₂₂ oxide", "family": "optical oxide films and glasses", "design": {"base": "Ta", "second": "Zr", "second_percent": 22, "third": null, "third_percent": 0, "fourth": null, "fourth_percent": 0}, "nominal_atomic_percent": {"O": 70.5, "Ta": 23.01, "Zr": 6.49}, "method": "The learned potential PET-MAD-S 1.6 cooled 6 melts of about 100 atoms (starting temperature 4200 to 4500 K) at 92 to 99 K/ps, with its pressure corrected to DFT's, to 45% of their starting temperature, and then to 300 K in a few ps. r²SCAN+rVV10 then relaxed each glass's atoms and volume at 0 K. Springs kept the hot anions from pairing. So fast a quench leaves more disorder than a real glass has, and the composition may really crystallise or unmix. VASP then calculated the cells in r²SCAN+rVV10 at one k-point, without spin. A cell counts as relaxed if no force is over 0.15 eV/Å. A learned potential proposes how the ions follow a strain or a field, and directions in which it slides are pinned. That can leave one cell's modulus a fifth too high. The moduli are Voigt's averages, an upper bound. Neighbours are counted within 1.32 times the cation's usual distance to its three nearest anions, and their means are over the cations. The mean bond length averages each kind of bond's median. The formation energy is from the elements' crystals and molecules, whose runs had their own cutoff and k-meshes, with no correction. The electrons' responses are plain r²SCAN's. The spectrum is of independent electrons on a finer mesh, with the empty bands raised by HSE06's shift. Tauc's line is fitted where α is 30,000 to 200,000 per cm, and no gap is given where it ends well below the cells' lowest transitions. The index is at 633 nm, from ε∞ in a finite field, with that spectrum's dispersion.", "check_against_measurements": {"summary": "Against measurements on dense films and bulk glasses of oxides and oxynitrides, this method's mean error, and its root-mean-square error in a change, were: density 1% low and 5% (45 cases); Young's modulus 18% low and 21% (29 cases); index 1% high and 3% (34 cases); dielectric constant κ 3% low and 37% (76 cases); Tauc gap 13% low and 23% (31 cases, and 1 with no value). Over amorphous materials of all sorts, they were 1% high and 2% for 50 bond lengths, and 1% high and 13% for 53 coordination numbers. No formation energy or thermal conductivity was compared.", "properties": {"density": {"bar": "met", "least_change_taken_as_resolved": "12%"}, "Young's modulus": {"bar": "missed, with an error in a change of 21% (23% among films), against a bar of 11% and 64% for predicting no change", "least_change_taken_as_resolved": "26%"}, "refractive index": {"bar": "missed, with an error in a change of 4.1% among films, against a bar of 3.5% and 19% for predicting no change", "least_change_taken_as_resolved": "7%"}, "dielectric constant κ": {"bar": "missed, with an error in a change of 37% (45% among films), against a bar of 15% and 90% for predicting no change", "least_change_taken_as_resolved": "57%"}, "Tauc gap": {"bar": "missed, with an error in a change of 23%, against a bar of 9% and 39% for predicting no change", "least_change_taken_as_resolved": "26%"}, "mean bond length": {"bar": "missed, with an error in a change of 2.7% among films, against a bar of 2% and 22% for predicting no change", "least_change_taken_as_resolved": "4%"}, "mean coordination number": {"bar": "missed, with an error in a change of 13% (15% among films), against a bar of 10% and 69% for predicting no change", "least_change_taken_as_resolved": "17%"}}}, "density_g_per_cm3": {"mean": 7.234, "standard_error": 0.142, "cells": 6}, "youngs_modulus_gpa": {"mean": 96.064, "standard_error": 7.712, "cells": 6}, "refractive_index": {"mean": 2.13, "standard_error": 0.025, "cells": 4}, "static_dielectric_constant": {"mean": 19.353, "standard_error": 0.815, "cells": 4}, "tauc_gap_ev": {"mean": 4.648, "standard_error": 0.068, "cells": 4}, "mean_coordination": {"mean": 5.87, "standard_error": 0.071, "cells": 6}, "mean_bond_length_angstrom": {"mean": 2.007, "standard_error": 0.004, "cells": 6}, "formation_energy_ev_per_atom": {"mean": -3.141, "standard_error": 0.003, "cells": 6}, "reuss_lower_bound_on_youngs_modulus_gpa": 78.404, "neighbours": {"O": {"Ta": {"number": 1.868, "median_distance_angstrom": 1.966}, "Zr": {"number": 0.589, "median_distance_angstrom": 2.135}}, "Ta": {"O": {"number": 5.725, "median_distance_angstrom": 1.966}}, "Zr": {"O": {"number": 6.385, "median_distance_angstrom": 2.135}}}, "spectrum": {"note": "Near and below the gap it includes the defect states that so fast a quench leaves.", "photon_energy_ev": [3.6, 4.1, 4.6, 5.1, 5.6, 6.1, 6.6, 7.1, 7.6], "epsilon_2": [0.0, 0.0, 0.027, 0.484, 2.044, 4.295, 5.534, 5.714, 5.5]}, "notes_on_the_results": {"remarks": ["HSE06's highest filled and lowest empty levels at Γ, which may be a defect's, lie 4.50, 4.55, 4.72, 4.84 eV apart in the cells. It puts the six levels on each side of the gap 1.06 eV further apart, on average, than r²SCAN does.", "Tauc's line is fitted to the cells' mean r²SCAN spectrum of independent electrons, raised by that much, where α is 30,000 to 200,000 cm⁻¹. α first reaches 10,000 cm⁻¹ at 4.80 eV and 100,000 cm⁻¹ at 5.35 eV.", "The cells' own indices are 2.192, 2.115, 2.137, 2.075, and those cells' mean density is 7.260 g/cm³."]}, "run_times": ["melt and quench on the learned potential PET-MAD-S 1.6 (with VASP's single points, to correct its pressure), 6 runs (98 to 102 atoms): 5,098 to 7,630 s each on 4 vCPUs (AMD EPYC, Intel Xeon).", "r²SCAN+rVV10 relaxation in VASP, 6 runs (98 to 102 atoms): 489 to 3,289 s each on 16 vCPUs (AMD EPYC, Intel Xeon).", "r²SCAN response to a field in VASP, 4 runs (98 to 102 atoms): 1,272 to 2,618 s each on 16 vCPUs (AMD EPYC, Intel Xeon).", "r²SCAN+rVV10 force constants in VASP, 4 runs (98 to 102 atoms): 349 to 826 s each on 16 vCPUs (AMD EPYC, Intel Xeon).", "r²SCAN+rVV10 elastic constants in VASP, 6 runs (98 to 102 atoms): 988 to 1,439 s each on 16 vCPUs (AMD EPYC, Intel Xeon).", "HSE06 levels in VASP, 4 runs (98 to 102 atoms): 282 to 401 s each on 16 vCPUs (AMD EPYC).", "r²SCAN optical spectrum in VASP, 4 runs (98 to 102 atoms): 492 to 1,250 s each on 16 vCPUs (AMD EPYC, Intel Xeon).", "r²SCAN response to a field in VASP (again, by damped steps, as the Born charges had missed their sum rule) (98 atoms): 3,393 s on 16 vCPUs (AMD EPYC)."]}